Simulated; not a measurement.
{"formula": "Ti8Co2Bi", "space_group": "C2/m", "property": "relaxed structure and formation energy", "method": {"name": "r²SCAN", "program": "our DFT code", "known_error": "On magnetic metals in our tests, it missed measured formation enthalpies by 0.08 eV per atom and volumes by 2% on average. Its competing phases and elements may have used any of our builds. Put on one zero, their energies agreed within 0.13 meV per atom in nine of ten, but about one magnetic run in fifty ended in another state."}, "notes": ["A learned potential took the relaxation's first steps, and DFT finished it. No distortion of lower symmetry was looked for, except any that an order of spins or orbitals brings, so the crystal may be unstable against one.", "The values with spin–orbit coupling rest on a further run, with no atom moved and the spins started along c. All the others leave it out. In our tests on six compounds, our DFT code and VASP differed by 0.01 eV per atom on average in the coupling's effect on the formation energy.", "The hull is built from a list of measured and predicted phases of these elements, in the same method. Most of those were relaxed by a learned potential and then loosely by DFT, which in a few left the potential's cell as it was.", "In our tests the cohesive energies of 22 transition metals missed by 0.4 eV per atom on average, and a compound carries its elements' errors in proportion.", "Without spin–orbit coupling, which lowers free atoms of Tl, Pb, Bi and Po, the cohesive energy is too high.", "The states at the Fermi level are averaged over about 0.1 eV.", "A label such as Ti1 counts that element's sites, in the structure's order.", "The formation energy is relative to ω-Ti (lower in r²SCAN than its usual form), ferromagnetic fcc Co (lower in r²SCAN than its usual form) and rhombohedral Bi.", "Our list of phases has no other structure of this formula, so none was compared.", "r²SCAN puts the magnetic metals Cr, Fe and Co too low in energy beside many of their compounds, so one that has been made can seem unstable, most of all where that element is among its competing phases. In our tests, the formation energies of CoSb, Co₂P, Zr₂Co, HfCo₂, FeGe, FeSi and Cr₃Si lay about 0.1 to 0.2 eV per atom above measured ones, but those of Pt's alloys with Cr or Fe (CrPt₃, FePt, FePt₃ and Fe₃Pt) lay about as far below.", "r²SCAN can give a metal moments that are too large, or that the real one lacks, and can choose the wrong order."], "caution": "Some of these results are doubtful; see the notes after them.", "values": {"formation_energy_eV_per_atom": -0.164, "energy_above_hull_meV_per_atom": 53, "cohesive_energy_eV_per_atom": 4.64, "band_gap_eV": 0.0, "states_at_fermi_level_per_eV_per_atom": 0.81, "unenhanced_sommerfeld_coefficient_mJ_per_K2_per_mol_of_atoms": 1.9, "density_g_per_cm3": 6.44, "volume_Å3_per_atom": 16.63, "magnetic_order": "antiferromagnetic", "kind_of_order_is_decided_in_this_method": false, "net_moment_μB_per_formula_unit": 0.0, "formation_energy_with_spin_orbit_eV_per_atom": -0.154, "band_gap_with_spin_orbit_eV": 0.0, "states_at_fermi_level_with_spin_orbit_per_eV_per_atom": 0.81, "dimensions_of_bonding": 3, "is_polar": false, "nearest_neighbours_Å": {"Ti–Co": 2.37, "Ti–Bi": 2.9}, "neighbours": {"Ti1": "2 Co at 2.46 Å (114° apart), 9 Ti at 2.80 to 3.07 Å and 1 Bi at 2.90 Å", "Ti2": "3 Co (1 at 2.51 and 2 at 2.98 Å), 9 Ti at 2.63 to 3.39 Å and 1 Bi at 2.90 Å", "Ti3": "3 Co (1 at 2.41 and 2 at 2.62 Å), 10 Ti at 2.82 to 3.43 Å and 2 Bi at 3.26 Å", "Ti4": "1 Co at 2.37 Å, 10 Ti (7 at 2.77 to 2.96 and 3 at 3.39 to 3.43 Å) and 2 Bi at 3.09 Å [1 more Co at 3.24 Å]", "Co": "9 Ti (7 at 2.37 to 2.62 and 2 at 2.98 Å)", "Bi": "12 Ti (4 at 2.90, 4 at 3.09 and 4 at 3.26 Å) [cuboctahedron]"}, "shortest_distances_of_other_pairs_Å": {"Co–Co": 3.81, "Co–Bi": 4.0}, "lowest_mixture_of_other_formulas": [{"formula": "Ti3Bi", "space_group": "C2/m", "share_of_atoms": 0.364, "formation_energy_eV_per_atom": -0.189, "structure_is_from": "our own calculations"}, {"formula": "TiCo", "space_group": "Pm-3m", "share_of_atoms": 0.364, "formation_energy_eV_per_atom": -0.408, "structure_is_from": "the Materials Project"}, {"formula": "Ti", "share_of_atoms": 0.273}], "energy_above_that_mixture_meV_per_atom": 53}, "structure": {"cell": {"a": 14.573, "b": 4.124, "c": 6.903, "beta": 118.11}, "sites": [["Ti", "4i", 0.0927, 0, 0.4752], ["Ti", "4i", 0.1872, 0, 0.9519], ["Ti", "4i", 0.3119, 0, 0.7073], ["Ti", "4i", 0.4489, 0, 0.2692], ["Co", "4i", 0.31, 0, 0.356], ["Bi", "2a", 0, 0, 0]], "relaxed_in": "r²SCAN", "before_relaxation": {"source": "a calculated one from the Alexandria database", "space_group": "C2/m", "cell": {"a": 14.558, "b": 4.136, "c": 6.914, "beta": 118.25}, "sites": [["Ti", "4i", 0.093, 0, 0.4775], ["Ti", "4i", 0.1899, 0, 0.9618], ["Ti", "4i", 0.3149, 0, 0.7079], ["Ti", "4i", 0.4492, 0, 0.265], ["Co", "4i", 0.3071, 0, 0.3492], ["Bi", "2a", 0, 0, 0]]}}, "notes_on_the_results": {"notes": ["The magnetic order is undecided, since the lowest states are too close to rank with confidence."]}, "run_times": {"relaxation_and_ground_state": ["The learned potential PET-OMat, first guess at the structure, which DFT may not use (11 atoms): 9 s on 4 vCPUs (AMD EPYC).", "Our DFT code, r²SCAN single point, 2 runs (11 atoms): 16 s (240 k-points, light settings) and 17 s (48 k-points, spin-polarised) on 4 vCPUs (AMD EPYC).", "Our DFT code, r²SCAN single point, 32 runs (spin-polarised): from 13 s (11 atoms, 288 k-points, light settings) to 80 s (22 atoms, 144 k-points, light settings) on 16 vCPUs (AMD EPYC), summing to 20 min.", "Our DFT code, r²SCAN relaxation, 2 runs (spin-polarised): 42 s (11 atoms, 225 k-points, 7 steps) and 2.4 min (22 atoms, 240 k-points, 6 steps) on 16 vCPUs (AMD EPYC).", "Our DFT code, r²SCAN single point with band energies (22 atoms, 240 k-points, bands at 232 k-points, spin-polarised): 2.4 min on 16 vCPUs (AMD EPYC).", "Our DFT code, r²SCAN single point with density of states (22 atoms, 54 k-points, 432-point k-mesh for the density of states, spin-polarised): 51 s on 16 vCPUs (AMD EPYC).", "Our DFT code, r²SCAN+SOC single point with density of states (22 atoms, 54 k-points, 432-point k-mesh for the density of states): 3.8 min on 16 vCPUs (AMD EPYC).", "Together these used 8.2 vCPU-hours."]}}